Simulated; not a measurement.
{"formula": "Eu2Sn3O8", "space_group": "C2/m", "property": "relaxed structure and formation energy", "method": {"name": "r²SCAN", "program": "dft", "known_error": "On oxides and halides in our tests, it missed measured formation enthalpies by 0.07 eV per atom and volumes by 1% on average. Its competing phases and elements may have used any of our builds. Put on one zero, their energies agreed within 0.13 meV per atom in nine of ten, but about one magnetic run in fifty ended in another state."}, "notes": ["A learned potential took the relaxation's first steps, and DFT finished it. No distortion of lower symmetry was looked for, except any that an order of spins or orbitals brings, so the crystal may be unstable against one.", "The values with spin–orbit coupling rest on a further run, with no atom moved and the spins started along c. All the others leave it out.", "The hull is built from a list of measured and predicted phases of these elements, in the same method. Most of those were relaxed by a learned potential and then loosely by DFT, which in a few left the potential's cell as it was.", "A label such as Sn1 counts that element's sites, in the structure's order.", "r²SCAN can make the volume of a compound of divalent Eu 5% too small.", "r²SCAN can choose the wrong magnetic order in a metal."], "caution": "Some of these results are doubtful; see the notes after them.", "structure": {"cell": {"a": 11.752, "b": 6.478, "c": 5.416, "beta": 110.73}, "sites": [["Eu", "4i", 0.2818, 0, 0.8411], ["Sn", "2a", 0, 0, 0], ["Sn", "4h", 0, 0.261, 0.5], ["O", "4i", 0.0974, 0, 0.4102], ["O", "4i", 0.3934, 0, 0.5456], ["O", "8j", 0.1053, 0.2176, 0.8958]], "relaxed_in": "r²SCAN", "before_relaxation": {"source": "a guess, made by putting other elements into another crystal's structure, and relaxing or resizing it with learned potentials", "space_group": "C2/m", "cell": {"a": 11.677, "b": 6.482, "c": 5.437, "beta": 110.7}, "sites": [["Eu", "4i", 0.2818, 0, 0.8414], ["Sn", "2a", 0, 0, 0], ["Sn", "4h", 0, 0.2609, 0.5], ["O", "4i", 0.0984, 0, 0.4098], ["O", "4i", 0.3931, 0, 0.5483], ["O", "8j", 0.1063, 0.2179, 0.8953]]}}, "values": {"formation_energy_eV_per_atom": -2.308, "energy_above_hull_meV_per_atom": 68, "cohesive_energy_eV_per_atom": 5.14, "band_gap_eV": 0.0, "states_at_fermi_level_per_eV_per_atom": null, "unenhanced_sommerfeld_coefficient_mJ_per_K2_per_mol_of_atoms": null, "density_g_per_cm3": 6.79, "volume_Å3_per_atom": 14.83, "magnetic_order": "antiferromagnetic", "kind_of_order_is_decided_in_this_method": false, "net_moment_μB_per_formula_unit": 0.0, "formation_energy_with_spin_orbit_eV_per_atom": -2.305, "band_gap_with_spin_orbit_eV": 0.0, "states_at_fermi_level_with_spin_orbit_per_eV_per_atom": null, "dimensions_of_bonding": 3, "is_polar": false, "nearest_neighbours_Å": {"Sn–O": 2.06, "Eu–O": 2.4}, "neighbours": {"Eu": "6 O at 2.40 to 2.61 Å [distorted EuO₆ trigonal prism]", "Sn1": "6 O (4 at 2.08 and 2 at 2.11 Å) [SnO₆ octahedron, angles 82 to 98°]", "Sn2": "6 O (2 at 2.06, 2 at 2.08 and 2 at 2.19 Å) [SnO₆ octahedron, angles 79 to 100°]", "O1": "3 Sn (1 at 2.11 and 2 at 2.19 Å) and 1 Eu at 2.56 Å", "O2": "2 Sn at 2.06 Å (97° apart) and 1 Eu at 2.40 Å", "O3": "2 Sn at 2.08 Å (100° apart) and 2 Eu at 2.41 and 2.61 Å"}, "shortest_distances_of_other_pairs_Å": {"Sn–Sn": 3.1, "Eu–Sn": 3.59, "Eu–Eu": 3.86}, "lowest_mixture_of_other_formulas": [{"formula": "Eu2Sn2O7", "space_group": "Fd-3m", "share_of_atoms": 0.846, "formation_energy_eV_per_atom": -2.553, "structure_is_from": "the Materials Project"}, {"formula": "SnO2", "space_group": "P4_2/mnm", "share_of_atoms": 0.115, "formation_energy_eV_per_atom": -1.869, "structure_is_from": "the Materials Project"}, {"formula": "Sn", "share_of_atoms": 0.038}], "energy_above_that_mixture_meV_per_atom": 68}, "notes_on_the_results": {"notes": ["Through its 6 O, Eu shares edges with 2 Eu and 3 Sn, and corners with 7 Sn. Through its 6 O, Sn1 shares edges with 2 Eu and 4 Sn, and corners with 6 Eu. Through its 6 O, Sn2 shares edges with 2 Eu and 4 Sn, and corners with 4 Eu.", "The formation energy is relative to distorted bcc Eu (antiferromagnetic in r²SCAN), grey Sn and O₂ molecules.", "Learned potentials relaxed some other structures of this formula and put them higher, and DFT didn't calculate them. The nearest is in space group P6_3mc, and is estimated to lie about 90 meV per atom higher.", "The relaxed crystal is itself among the listed phases, one built by analogy with a form of Ca₂Sn₃O₈.", "The magnetic order is undecided, since the lowest states are too close to rank with confidence.", "Any gap is under 0.05 eV, as the valence and conduction bands touch or nearly do. r²SCAN puts europium's filled 4f states too high, which often closes a gap. In that functional the crystal's electrons nearly fill whole bands, so the real one may well be a semiconductor.", "No value is given for the states at the Fermi level or the Sommerfeld coefficient, since the states vary too steeply with energy there for an average to describe them."]}, "run_times": {"relaxation_and_ground_state": ["The learned potential PET-OMat, first guess at the structure, which DFT may not use (13 atoms): 10 s on 4 vCPUs (Intel Xeon).", "r²SCAN single point (13 atoms, 48 k-points, spin-polarised): 13 s on 4 vCPUs (Intel Xeon).", "r²SCAN single point, 18 runs (spin-polarised): from 6 s (13 atoms, 144 k-points, light settings) to 52 s (26 atoms, 256 k-points) on 16 vCPUs (Intel Xeon), summing to 6.6 min.", "r²SCAN relaxation (13 atoms, 216 k-points, spin-polarised, 6 steps): 18 s on 16 vCPUs (Intel Xeon).", "r²SCAN single point with band energies (26 atoms, 256 k-points, bands at 174 k-points, spin-polarised): 2.6 min on 16 vCPUs (Intel Xeon).", "r²SCAN single point with density of states (26 atoms, 60 k-points, 480-point k-mesh for the density of states, spin-polarised): 79 s on 16 vCPUs (Intel Xeon).", "r²SCAN+SOC single point with density of states (26 atoms, 60 k-points, 480-point k-mesh for the density of states): 30 min on 16 vCPUs (Intel Xeon).", "Together these used 11 vCPU-hours."]}}